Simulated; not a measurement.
{"fragment": "RhF6", "formula": "RhF6", "covered_by": "Si*, 20 in the cell, or 12.6 a nm²", "face": "MnP-type RhSi(011)", "about": "Part of a network of reactions for the thermal atomic layer deposition of RhSi on itself. The slab was cut from the crystal at rev-vdW-DF2's lattice (a = 5.570, b = 3.107, c = 6.393 Å), and is 7.0 Å thick, with its lowest 50% of atoms held and Si outermost. In rev-vdW-DF2 it had the lowest surface energy of 38 endings of 9 low-index faces that aren't polar, each in its smallest cell, at chemical potentials midway between those of the film's equilibria with its two neighbouring solids. In rev-vdW-DF2's tests of this slab with Cl, CO and an adatom, a finer k-mesh than the energies' moved an energy of adsorption by up to 0.02 eV (1.2%), and more held layers by 0.05 eV (3.8%), where the percentages are of those energies' mean size. The film is taken to be this form of the crystal, though it may grow in another, or be amorphous.", "method": "Plane-wave PAW DFT in our DFT code. rev-vdW-DF2 made the structures and vibrations, from starts that learned potentials proposed, and r²SCAN+rVV10, optB88-vdW and RPBE are single points on those structures. optB88-vdW is close kin to rev-vdW-DF2, so their agreement shows little. RPBE has no dispersion, so it binds large fragments too weakly, to the slab and to each other. A star marks what is adsorbed. Energies are electronic, with no zero-point energy unless they say so. PET-MAD ran with D3 dispersion. The slab is Rh48Si48, with its lowest 48 atoms held, in a cell of 1.58 nm² by 25 Å, with a dipole correction. Its k-mesh is 2×2 shifted for structures and 2×2 shifted for energies, which are extrapolated from a Gaussian smearing of 0.2 eV. Each energy had a search for lower electronic states. rev-vdW-DF2's also tested for a magnet, and the other methods have spin only where it found one. In a bond or a structure the slab's atoms are marked (s) and the layer's (l), and z is from the slab's highest atom under the layer alone. Atoms count as bonded within 1.22 times the sum of their covalent radii plus 0.1 Å, and hollows of different stacking aren't told apart. Wavenumbers are with the slab held still, so by the reduced mass the stretch of a bond to one of its atoms is too low, by up to about half where that atom is much the lighter. The layer is held still too, so the stretch of a heavy atom's bond to one of its light atoms can be several times too low. The layer serves as the surface. Its atoms stay near their places in the lowest arrangement found in which all touch the slab, and none of the slab's moves by over about 1.8 Å. Each energy is taken against that layer alone. Whatever the equation names is added to the whole layer. Whether such a layer would form, or last at a process's temperature, isn't tested here.", "the_layer_alone_in_rev-vdW-DF2": {"copies_by_their_bonds": {"Si to 2 Rh and 1 Si": 8, "Si to 1 Rh and 1 Si": 7, "Si to 1 Si": 3, "Si to 2 Rh": 1, "Si to 1 Rh and 2 Si": 1}, "contacts_of_bonding_length_between_copies": {"Si–Si": 27}}, "known_errors": ["Against 9 binding energies of H, O and small molecules on Ru, Rh and Ir, derived from measurements, the mean absolute error was 0.33 eV (29% of the mean size) in rev-vdW-DF2, 0.49 (43%) in r²SCAN+rVV10, 0.33 (29%) in optB88-vdW and 0.29 (25%) in RPBE. In rev-vdW-DF2, all of them were too strong. RPBE's error is mostly that of NH₃ and two alkanes, which it binds too weakly or not at all. In rev-vdW-DF2, 7 differences between them of over 0.2 eV (0.61 on average) were 25% off, and 100% had the right sign. So rev-vdW-DF2 missed our pass mark (0.2 eV and 25%, with differences under 50% off and 85% right in sign). Trends between faces are barely tested. No measured case had a halogen, a precursor or a large ligand, or was on Mo or a compound.", "In all 26 whole reactions that were checked against tabulated enthalpies (of metal halides, carbonyls and RuO₄), all four methods put the way from the gaseous precursor to the film too far uphill, by a mean 1.6 to 1.9 eV a molecule (47% to 57% of the mean size). Their spread doesn't show this error, and how it's shared among the steps is unknown.", "That check is of clean faces. Among spectators only two values were checked, water's binding among O on Ru and CO's barrier to burning among O on Rh (with 0.44 of a layer, against the measured 0.5), and the mean absolute error was 0.18 eV (20% of the mean size) in rev-vdW-DF2, 0.33 (37%) in r²SCAN+rVV10, 0.18 (21%) in optB88-vdW and 0.27 (30%) in RPBE. These are too few for a pass.", "A lower arrangement may exist. A fragment that is no step's reactant has seldom had such a start.", "Of 161 random states and tops on covered faces, a search twice as long from another seed found one lower by over 0.1 eV for 29 (18%), by 1.12 eV at most, and only a higher one for 25. It found one for 1 of the 2 that had none.", "In 14 random cases with no spin in the narrower cells, VASP's r²SCAN+rVV10 gave the saddles' heights over their two ends within 0.008 eV of this program's on average (1.0% of their mean size), and 0.04 eV at worst."], "search": "The learned potential PET-MAD relaxed 112 starts, and then 96 changes to the lowest. The starts brought the free molecule down onto the layer, so a lower form may lie behind a barrier. Another learned potential relaxed the lowest again, with more starts. DFT relaxed 2 of the proposed structures.", "reaction": "RhF6(g) → RhF6*", "its_energy_eV": {"covered": {"rev-vdW-DF2": -7.79, "r²SCAN+rVV10": -8.54, "optB88-vdW": -8.14, "RPBE": -6.51, "range": "2.03 eV, 26% of their mean size (0.75 eV without RPBE)", "signs": "agree"}}, "in_rev-vdW-DF2": {"bonded": "F to 1 Si (×4)", "bonds_to_the_slab_Å": {"F2–Si(l)": [1.7], "F5–Si(s)": [1.7], "F6–Si(l)": [1.68], "F7–Si(l)": [1.76]}, "own_bonds_Å": {"Rh1–F2": 2.21, "Rh1–F3": 1.89, "Rh1–F4": 1.92, "Rh1–F5": 2.15, "Rh1–F6": 2.26, "Rh1–F7": 2.15}, "bader_charge_e": -3.07, "bader_charges_e": {"Rh1": 1.39, "F2": -0.84, "F3": -0.54, "F4": -0.58, "F5": -0.86, "F6": -0.83, "F7": -0.8}, "work_function_eV": {"the_layer_alone": 4.66, "with_it": 5.66}, "structure_Å": "Rh1 0.00 0.00 3.38; F2 -2.00 0.45 2.57; F3 -0.89 -0.07 5.05; F4 1.78 -0.42 3.94; F5 1.02 0.20 1.50; F6 -0.45 -2.21 3.17; F7 0.39 2.11 3.36; Si(l) -2.63 1.06 1.11; Si(s) 0.65 0.43 -0.14; Si(l) -0.46 -2.90 1.64; Si(l) 0.74 3.20 2.02"}, "notes": ["So that value says nothing of the layer's effect, and isn't given."], "doubts": ["Some of these results are doubtful; see the notes after them."], "notes_on_the_results": {"doubts": ["RhF6* moves an atom of the slab or the layer by 1.25 Å, so it doesn't simply lie on the face as that was cut.", "In rev-vdW-DF2 1 of 2 starts of RhF6* didn't stay as they were. The lowest of those became RhF4* + 2 F*, 2.05 eV below the given state, which may be short-lived.", "On PET-MAD 40 of 112 starts of RhF6* broke up, so it may split as it lands. Its state is only the lowest that stayed whole."]}, "run_times": ["a search for a fragment's layers with the learned potential PET-MAD (132 atoms): 6,828 s on 16 vCPUs (AMD EPYC).", "anneals by molecular dynamics, and relaxations with a learned potential, and not DFT (116 atoms): 104 s on one shared H100.", "relaxations with a learned potential, and not DFT, 2 runs (116 to 123 atoms): 1 to 32 s each on one shared H100.", "rev-vdW-DF2 relaxation of a slab in our DFT code, 7 runs (116 to 123 atoms): 104 to 452 s each on 16 vCPUs (AMD EPYC, Intel Xeon).", "rev-vdW-DF2 single point on a slab in our DFT code, with a search for lower electronic states, 4 runs (116 to 123 atoms): 42 to 628 s each on 16 vCPUs (AMD EPYC, Intel Xeon).", "a search for a fragment's poses with the learned potential PET-MAD (123 atoms): 1,816 s on 16 vCPUs (Intel Xeon).", "r²SCAN+rVV10 single point on a slab in our DFT code, with a search for lower electronic states, 2 runs (116 to 123 atoms): 211 to 243 s each on 16 vCPUs (AMD EPYC, Intel Xeon).", "optB88-vdW single point on a slab in our DFT code, with a search for lower electronic states, 2 runs (116 to 123 atoms): 49 to 116 s each on 16 vCPUs (AMD EPYC).", "RPBE single point on a slab in our DFT code, with a search for lower electronic states, 2 runs (116 to 123 atoms): 29 to 36 s each on 16 vCPUs (AMD EPYC).", "rev-vdW-DF2 force constants of an adsorbate by finite differences in our DFT code, 2 runs (123 atoms): 626 to 970 s each on 16 vCPUs (Intel Xeon)."]}